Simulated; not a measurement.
{"formula": "Hf4Cu2S", "space_group": "C2/m", "property": "Bader charges", "method": {"name": "r²SCAN, with Bader's analysis of the density", "program": "our DFT code", "known_error": "In our tests on over 100 crystals, our DFT code's and VASP's mean charges of an element differed by 0.01 e in the median, and by about 0.3 e at most, in perchlorates, where our DFT code's match a calculation with all the electrons."}, "notes": ["A Bader charge is not an oxidation state: in a salt it's usually smaller, and in an alloy it also counts how the atoms share the space.", "Our own script averages the atoms' charges, and gives any maximum of the density on a bond between two like atoms of a non-metal or metalloid to those atoms.", "Electrons between the atoms, as in an electride, count as an atom's unless the density has a maximum there.", "The values leave out spin–orbit coupling."], "structure": {"cell": {"a": 11.043, "b": 3.569, "c": 7.776, "beta": 124.45}, "sites": [["Hf", "4i", 0.0916, 0, 0.3817], ["Hf", "4i", 0.3181, 0, 0.9069], ["Cu", "4i", 0.3815, 0, 0.332], ["S", "2a", 0, 0, 0]], "relaxed_in": "r²SCAN", "starting_structure": "a calculated one from the Alexandria database"}, "values": {"mean_charges_e": {"Hf": 1.25, "Cu": -1.6, "S": -1.82}, "mean_basin_volumes_Å3": {"Hf": 16.7, "Cu": 19.9, "S": 19.8}}, "ground_state": {"method": "r²SCAN", "program": "our DFT code", "energy_above_hull_meV_per_atom": 69, "magnetic_order": "none"}, "run_times": {"this_property": ["Our DFT code, r²SCAN single point with Bader charges (7 atoms, 756 k-points): 19 s on 16 vCPUs (AMD EPYC)."]}}